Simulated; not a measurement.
{"material": "amorphous SiO₂/largely crystalline HfO₂ with an oxide layer of 50% Mg and 50% V, at 3.6×10¹⁴ cations/cm²", "family": "thinner and thicker dipole layers between amorphous silica and largely crystalline hafnia", "design": {"dopant": "V", "codopant": "Mg", "share": 50, "cations": 4}, "added_cations_1e14_per_cm2": {"Mg": 1.81, "V": 1.81}, "method": "Learned potentials made this structure. NEP89 quenched the two films, and PET-MAD relaxed them, and then, with every mass set to 25 u, melted the middle of the stack at 5000 K, held it at 3200 K for 4.5 ps, cooled it to 1400 K in 9 ps and then to 100 K, and relaxed it. r²SCAN at 500 eV (PAW, Γ point, dipole correction) then relaxed it for up to 12 steps, towards 0.12 eV/Å. Atoms tagged 0 stayed where the potentials put them, and those tagged 2 moved as one body. The undoped stacks' and crystalline oxides' values were calculated beforehand in the DFT code, with the same PAW files. A threshold shift is the vacuum step of a blank, which is the same stack with a layer of HfO₂, less this stack's. The blank's layer has as many cations as this one. What HSE06 adds to the blank is taken from a blank with eight. No cell was tested for whether bonds still join the silica to the hafnia.", "check_against_measurements": "At this dose the method failed its check. With La, Al and Y, mean shifts from the blank were 0.165 V off, where predicting no shift gives 0.166, though the three came out in the measured order. From the stack with no layer, which wasn't the check's zero, they were 0.05 V off. The measured values were interpolated or scaled from other doses, and the other elements and quantities are unchecked at this one. Measured with Mg alone, in other stacks: −0.2 V (Ritzenthaler et al., ICICDT 2015) and −0.5 V (Sato et al., VLSI Symposium 2008), both at unknown doses. No measured shift was compared for V.", "limits": "There is no silicon channel, gate metal or fixed charge, and the layer was put at the interface by hand. The potentials have no explicit long-range electrostatics. PET-MAD's energies favour large dipoles more than r²SCAN's do, so it probably exaggerates differences between layers. The slab's free faces can set its gap. The melt's height is fixed by an assumed volume for each oxide, which the added thickness mostly repeats.", "note": "This is one small glass. Its step scatters from glass to glass by 0.6 to 1.2 V, depending on the layer, so only the mean of many is a prediction. A state's shares are as the DFT code divides it among the atoms, and another division would give other shares.", "zero_of_the_shifts": "The blank only adds HfO₂ to HfO₂, which should shift nothing, yet its vacuum step lies 0.21 ± 0.05 V from that of the stack with no layer, for an unknown cause. So the zero of these shifts is unsure by about that much, and those from the blank were mostly more negative than the measured ones. This layer's mean shift is negative from the blank and positive from the stack with no layer, so the calculation doesn't show which way it moves a threshold.", "threshold_shift_of_all_cells_V": {"mean": -0.188, "standard_error": 0.069, "cells": 125, "mean_from_the_stack_with_no_layer": 0.022}, "r2SCAN": {"vacuum_step_hafnia_less_silica_eV": -1.611, "slab_gap_eV": 1.37, "highest_filled_state_shares": {"O": 0.93, "Si": 0.07, "Hf": 0.0, "Mg": 0.0, "V": 0.0}, "lowest_empty_state_shares": {"O": 0.28, "Si": 0.01, "Hf": 0.03, "Mg": 0.0, "V": 0.68}, "threshold_shift_V": -0.004, "largest_force_left_eV_per_angstrom": 0.106, "dopants": {"Mg": {"effective_coordination_number": 3.27, "oxygen_bond_angstrom": 2.014, "share_of_its_oxygens_on_Si": 0.86, "share_of_its_oxygens_on_Hf": 0.14}, "V": {"effective_coordination_number": 4.15, "oxygen_bond_angstrom": 1.74, "share_of_its_oxygens_on_Si": 0.22, "share_of_its_oxygens_on_Hf": 0.78}}, "Si_O_Si_bridges": 40, "oxygens_on_one_Si": 15, "O_O_bonds": 0}, "structure_from_the_learned_potentials": {"cell_angstrom": [10.5, 10.5, 28.0], "elements": "O O Si O O O O Si O O O Si O O O Si O Si Si O O O O O O O Si O Si Si O O O Si O O Si O Si O Si O O O O Si O O Si O Si O O O O Si O O Si O O Si Si O O Si Si O Si Si O O O O Hf O O O O O O O O O Hf Hf O Hf Hf O O Hf O Hf O O O Hf O Hf Hf O O O O O O Hf Hf O O O Hf Hf O O Hf O Hf O O Hf O O O Hf O O O O Hf Hf O Hf O O O Hf O O O O Hf Hf Mg V V O O O Mg O O O O", "tags": "10001001100001100100101100100110101011111001100111110011100001001111001122121112221222121112211211212121222122111212121122221221111222112111212111111111111", "positions_angstrom": [[5.394, 8.722, 10.483], [10.329, 9.98, 5.568], [3.38, 1.358, 6.271], [6.757, 5.049, 8.465], [0.533, 9.618, 10.322], [6.169, 8.656, 5.768], [4.841, 9.188, 7.95], [4.781, 9.024, 15.581], [6.28, 4.011, 11.319], [3.032, 5.545, 5.343], [8.821, 7.913, 5.644], [7.364, 7.682, 6.311], [7.902, 3.769, 6.496], [9.153, 5.601, 9.094], [5.092, 0.785, 9.712], [0.332, 0.782, 6.386], [10.494, 8.426, 7.676], [5.108, 1.979, 8.529], [10.331, 9.633, 8.765], [9.469, 2.91, 8.492], [4.802, 10.313, 16.707], [4.723, 3.605, 9.092], [4.917, 6.083, 10.623], [6.288, 1.936, 7.557], [10.488, 4.592, 6.788], [1.016, 7.548, 5.377], [9.787, 4.144, 9.533], [3.54, 8.05, 6.005], [9.413, 3.357, 6.931], [5.947, 7.307, 11.059], [9.144, 7.196, 17.788], [0.295, 0.471, 7.99], [3.539, 3.906, 11.314], [10.304, 8.426, 6.046], [8.836, 8.958, 12.081], [1.853, 0.997, 5.95], [2.08, 10.278, 10.848], [6.574, 7.116, 18.459], [9.332, 2.419, 12.102], [5.34, 3.094, 13.604], [5.455, 1.361, 16.798], [9.912, 2.078, 6.064], [6.963, 6.157, 6.008], [7.442, 4.759, 13.666], [0.948, 4.41, 9.279], [3.625, 4.202, 6.109], [1.872, 6.428, 7.508], [2.04, 1.352, 10.8], [7.693, 6.389, 8.892], [3.042, 9.599, 9.752], [4.9, 4.429, 10.569], [2.262, 9.488, 12.243], [3.558, 1.579, 7.878], [3.666, 2.724, 5.419], [7.831, 2.44, 12.674], [4.642, 9.726, 9.46], [6.152, 9.021, 14.803], [4.324, 0.111, 5.804], [2.386, 6.914, 6.024], [5.187, 4.408, 6.476], [7.48, 7.823, 7.911], [9.365, 9.953, 11.004], [4.714, 9.126, 6.349], [2.556, 3.998, 7.332], [6.385, 7.515, 12.593], [2.148, 9.466, 13.868], [6.644, 3.537, 12.85], [8.481, 10.429, 14.226], [6.7, 4.818, 6.853], [1.29, 4.928, 7.744], [7.352, 6.939, 10.334], [8.866, 9.691, 9.469], [6.358, 5.827, 22.593], [1.108, 8.581, 20.832], [10.419, 8.276, 16.064], [1.099, 5.853, 20.641], [8.132, 0.401, 17.662], [8.433, 9.1, 16.232], [3.33, 7.259, 18.872], [4.611, 8.583, 20.821], [4.61, 0.608, 20.636], [6.358, 0.577, 22.588], [8.213, 3.548, 17.785], [2.855, 5.828, 22.587], [9.86, 9.701, 21.13], [8.106, 1.864, 22.225], [1.24, 7.524, 17.237], [8.106, 7.113, 22.223], [0.844, 0.402, 18.365], [1.379, 2.174, 17.018], [9.598, 4.447, 15.563], [4.608, 1.866, 22.219], [4.606, 3.331, 20.83], [10.22, 3.462, 17.417], [6.278, 4.608, 19.062], [9.857, 8.266, 22.657], [0.951, 8.52, 14.366], [2.989, 3.763, 16.663], [6.355, 8.268, 22.644], [1.495, 6.12, 18.548], [4.607, 7.118, 22.214], [9.992, 1.937, 18.788], [6.355, 3.018, 22.654], [6.712, 1.319, 15.719], [1.103, 3.328, 20.83], [9.854, 5.824, 22.593], [8.113, 8.578, 20.832], [7.722, 8.486, 13.732], [9.853, 4.448, 21.123], [9.854, 3.016, 22.65], [4.323, 5.156, 16.652], [4.244, 2.286, 16.418], [7.85, 1.931, 18.891], [2.854, 4.449, 21.123], [6.264, 9.565, 19.035], [2.861, 8.267, 22.644], [4.373, 8.997, 18.46], [9.861, 0.575, 22.602], [0.885, 1.971, 14.87], [1.23, 4.813, 17.033], [2.855, 3.017, 22.65], [2.86, 9.7, 21.119], [8.113, 0.602, 20.645], [4.608, 5.853, 20.637], [9.864, 9.611, 19.049], [1.106, 1.864, 22.222], [2.862, 0.576, 22.586], [4.581, 7.931, 16.755], [9.49, 1.846, 15.848], [10.453, 2.532, 13.23], [7.995, 5.597, 18.388], [6.357, 4.449, 21.124], [8.104, 3.324, 20.83], [1.104, 7.115, 22.221], [5.989, 1.738, 18.26], [10.015, 4.879, 18.953], [8.105, 5.852, 20.641], [8.056, 8.849, 18.248], [2.993, 4.646, 18.888], [2.709, 10.024, 18.885], [1.103, 0.606, 20.641], [8.924, 7.061, 14.603], [6.364, 9.7, 21.119], [4.812, 5.891, 18.392], [3.532, 3.329, 13.186], [8.297, 0.563, 15.787], [8.33, 5.401, 15.015], [0.444, 10.123, 16.599], [9.55, 3.652, 11.03], [2.31, 3.395, 14.728], [2.63, 2.891, 9.798], [1.932, 0.525, 14.236], [9.477, 0.998, 11.33], [7.346, 5.582, 16.331], [3.559, 9.052, 14.544]]}, "structure_after_r2SCAN": {"cell_angstrom": [10.5, 10.5, 28.0], "elements": "O O Si O O O O Si O O O Si O O O Si O Si Si O O O O O O O Si O Si Si O O O Si O O Si O Si O Si O O O O Si O O Si O Si O O O O Si O O Si O O Si Si O O Si Si O Si Si O O O O Hf O O O O O O O O O Hf Hf O Hf Hf O O Hf O Hf O O O Hf O Hf Hf O O O O O O Hf Hf O O O Hf Hf O O Hf O Hf O O Hf O O O Hf O O O O Hf Hf O Hf O O O Hf O O O O Hf Hf Mg V V O O O Mg O O O O", "tags": "10001001100001100100101100100110101011111001100111110011100001001111001122121112221222121112211211212121222122111212121122221221111222112111212111111111111", "positions_angstrom": [[5.257, 8.736, 10.471], [10.329, 9.98, 5.568], [3.38, 1.358, 6.271], [6.757, 5.049, 8.465], [0.453, 9.689, 10.336], [6.169, 8.656, 5.768], [4.841, 9.188, 7.95], [4.573, 9.164, 15.499], [6.202, 4.04, 11.274], [3.032, 5.545, 5.343], [8.821, 7.913, 5.644], [7.364, 7.682, 6.311], [7.902, 3.769, 6.496], [9.128, 5.624, 9.124], [5.047, 0.796, 9.724], [0.332, 0.782, 6.386], [10.494, 8.426, 7.676], [5.11, 1.99, 8.542], [10.331, 9.633, 8.765], [9.469, 2.91, 8.492], [4.495, 10.533, 16.526], [4.723, 3.605, 9.092], [4.812, 6.096, 10.604], [6.297, 1.943, 7.586], [10.488, 4.592, 6.788], [1.016, 7.548, 5.377], [9.764, 4.157, 9.538], [3.54, 8.05, 6.005], [9.413, 3.357, 6.931], [5.83, 7.328, 11.032], [8.904, 7.537, 17.664], [0.295, 0.471, 7.99], [3.441, 3.902, 11.253], [10.304, 8.426, 6.046], [8.663, 9.08, 11.993], [1.853, 0.997, 5.95], [2.019, 10.342, 10.776], [6.343, 7.478, 18.333], [9.216, 2.461, 12.094], [5.158, 3.149, 13.513], [5.126, 1.611, 16.593], [9.912, 2.078, 6.064], [6.963, 6.157, 6.008], [7.152, 4.959, 13.591], [0.928, 4.42, 9.269], [3.625, 4.202, 6.109], [1.872, 6.428, 7.508], [1.964, 1.412, 10.757], [7.662, 6.4, 8.903], [2.943, 9.671, 9.64], [4.811, 4.443, 10.553], [2.282, 9.556, 12.15], [3.558, 1.579, 7.878], [3.666, 2.724, 5.419], [7.752, 2.615, 12.735], [4.566, 9.754, 9.432], [5.943, 9.223, 14.733], [4.324, 0.111, 5.804], [2.386, 6.914, 6.024], [5.187, 4.408, 6.476], [7.48, 7.823, 7.911], [9.22, 10.053, 10.912], [4.714, 9.126, 6.349], [2.556, 3.998, 7.332], [6.233, 7.601, 12.568], [2.068, 9.63, 13.751], [6.487, 3.63, 12.828], [8.211, 10.688, 14.072], [6.7, 4.818, 6.853], [1.29, 4.928, 7.744], [7.245, 6.952, 10.328], [8.826, 9.717, 9.372], [6.047, 6.228, 22.403], [0.797, 8.982, 20.643], [10.197, 8.65, 15.869], [0.789, 6.254, 20.451], [7.807, 0.728, 17.474], [8.257, 9.442, 16.092], [3.0, 7.622, 18.711], [4.301, 8.984, 20.631], [4.3, 1.008, 20.446], [6.048, 0.978, 22.399], [7.906, 3.894, 17.602], [2.545, 6.229, 22.397], [9.55, 10.102, 20.94], [7.795, 2.264, 22.036], [1.001, 7.864, 17.008], [7.796, 7.513, 22.033], [0.561, 0.782, 18.215], [1.116, 2.481, 16.98], [9.28, 4.751, 15.414], [4.297, 2.266, 22.03], [4.296, 3.732, 20.64], [9.911, 3.777, 17.215], [5.962, 4.982, 18.867], [9.547, 8.666, 22.468], [0.7, 8.884, 14.17], [2.681, 4.045, 16.482], [6.045, 8.669, 22.455], [1.163, 6.448, 18.342], [4.297, 7.518, 22.024], [9.643, 2.262, 18.607], [6.045, 3.419, 22.464], [6.387, 1.589, 15.524], [0.793, 3.729, 20.64], [9.544, 6.224, 22.403], [7.803, 8.978, 20.643], [7.506, 8.724, 13.624], [9.542, 4.848, 20.933], [9.544, 3.417, 22.461], [4.02, 5.428, 16.46], [3.879, 2.499, 16.244], [7.517, 2.286, 18.689], [2.544, 4.85, 20.933], [5.971, 9.928, 18.865], [2.55, 8.668, 22.454], [4.072, 9.344, 18.348], [9.55, 0.976, 22.412], [0.751, 1.892, 14.893], [0.928, 5.119, 16.838], [2.544, 3.418, 22.46], [2.55, 10.101, 20.929], [7.802, 1.003, 20.455], [4.298, 6.253, 20.448], [9.593, 9.977, 18.839], [0.795, 2.265, 22.032], [2.551, 0.977, 22.397], [4.438, 8.133, 16.735], [9.22, 2.116, 15.718], [10.353, 2.356, 13.202], [7.71, 5.952, 18.212], [6.047, 4.85, 20.934], [7.793, 3.725, 20.64], [0.794, 7.515, 22.032], [5.668, 2.036, 18.042], [9.727, 5.208, 18.765], [7.794, 6.253, 20.451], [7.775, 9.171, 18.098], [2.68, 5.031, 18.711], [2.41, 10.395, 18.718], [0.792, 1.006, 20.451], [8.717, 7.344, 14.492], [6.054, 10.101, 20.929], [4.505, 6.267, 18.159], [3.313, 3.241, 13.12], [7.994, 0.873, 15.62], [8.035, 5.706, 14.874], [0.317, 10.559, 16.321], [9.527, 3.698, 11.048], [2.003, 3.489, 14.625], [2.602, 2.899, 9.715], [2.082, 0.707, 14.119], [9.235, 1.101, 11.202], [7.042, 5.943, 16.181], [3.34, 8.976, 14.499]]}, "run_times": ["melt and quench of 2 cells with the learned potential PET-MAD, 64 runs (155 atoms): 1,816 to 5,618 s each on 4 vCPUs (AMD EPYC, Intel Xeon).", "r²SCAN relaxation, 128 runs (155 atoms): 90 to 798 s each on 16 vCPUs (AMD EPYC, Intel Xeon).", "HSE06 single point, 4 runs (155 atoms): 434 to 780 s each on 16 vCPUs (AMD EPYC)."]}